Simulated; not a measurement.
{"formula": "In2S3", "space_group": "Cc", "property": "refractive index and optical absorption", "method": {"name": "r²SCAN+rVV10 by independent particles, moved to HSE06's gap, without excitons, local fields, phonons or spin–orbit coupling", "program": "dft", "known_error": "In our tests on 54 crystals with direct gaps over 1.2 eV, it missed the refractive index measured below the gap by 3% on average, while Abbe numbers were about a quarter too high, and absorption near the edge was often only half the measured."}, "notes": ["The onsets share the error of HSE06's gap. In our tests on 150 semiconductors to which it gave 1 to 4 eV, HSE06 missed the measured gap by 0.3 eV on average, and was up to about 1 eV too narrow in ionic ones.", "The remaining notes are on the crystal's structure and ground state.", "The gap in r²SCAN+rVV10 is typically 20 to 30% too narrow, by our tests."], "structure": {"cell": {"a": 6.851, "b": 11.776, "c": 6.816, "beta": 109.52}, "sites": [["In", "4a", 0, 0.083, 0], ["In", "4a", 0.0281, 0.2594, 0.5038], ["S", "4a", 0.1298, 0.4236, 0.354], ["S", "4a", 0.1426, 0.2602, 0.8926], ["S", "4a", 0.167, 0.0824, 0.3885]], "relaxed_in": "r²SCAN+rVV10", "starting_structure": "a calculated one from the Alexandria database"}, "values": {"refractive_index_at_long_wavelengths": 2.38, "electronic_permittivity": 5.65, "refractive_index_at_589_nm": 2.58, "refractive_index_at_589_nm_by_polarisation": {"nearly perpendicular to the bc plane": 2.54, "along b": 2.56, "at 9° from c": 2.64}, "birefringence_at_long_wavelengths": 0.019, "birefringence_at_589_nm": 0.096, "abbe_number": null, "onset_of_direct_absorption_at_1_per_μm_eV": 2.26, "onset_above_band_gap_eV": 0.13, "onset_of_direct_absorption_at_10_per_μm_eV": 3.36, "direct_absorption_at_589_nm_per_μm": 0, "efficiency_of_an_ideal_solar_cell_0.5_μm_thick_by_direct_absorption_percent": 16.7}, "measured": ["Measured on In2S3 (I41/amd): electronic permittivity 6.5.", "Measured on In2S3 (β, I41/amd): electronic permittivity 6.5 (300 K, n-type).", "Measured on In2S3 (γ, P-3m1): refractive index 2.84 (300 K, Sb-doped).", "Measured on In2S3 (γ, P-3m1): refractive index 3.06 (300 K, As-doped)."], "ground_state": {"method": "r²SCAN+rVV10", "program": "dft", "energy_above_hull_meV_per_atom": 67, "magnetic_order": "none"}, "notes_on_the_results": {"notes": ["Every transition is moved up by 0.61 eV, which makes the least direct gap 2.13 eV, as in HSE06. That is also its band gap.", "The transition across r²SCAN+rVV10's least direct gap, at Γ, is allowed: its Kane energy 2|p|²/m is 1.65 eV, as a mean over polarisations.", "Some polarisation reaches 1 per μm at 2.15 eV, and at 2.69 eV all of them do, a spread of 0.54 eV. The first polarisation lies at 3° from c and the last nearly perpendicular to the bc plane, 88° apart.", "Up to 9 eV, the mean ε₂, smoothed by 0.1 eV, has a peak of 9.6 at 6.6 eV.", "The mean index rises by 0.1489 from 656 to 486 nm, for an Abbe number of 10.6, which doesn't count, since the crystal absorbs at or near those wavelengths.", "Sunlight (AM1.5G) offers 11.9 mA/cm² above the band gap of 2.13 eV, of which a film 500 nm thick on a mirror, with no reflection at its front, absorbs 9.9. With only the radiative loss of a perfect absorber with that gap, a film's efficiency would be 16.7%.", "The remaining notes are on the crystal's structure and ground state.", "The crystal lies 67 meV per atom above another structure of this formula, a measured one (COD 4000813) in space group I4_1/amd."]}, "run_times": {"this_property": ["HSE06 single point with band energies (10 atoms, 36 k-points, bands at 2 k-points): 20 s on 16 vCPUs (AMD EPYC).", "r²SCAN+rVV10 single point with independent-particle optics (10 atoms, 4×4×4 k-mesh, 92 bands, k·p interpolation between the k-points): 43 s on 4 vCPUs (AMD EPYC).", "r²SCAN+rVV10 single point with independent-particle optics (10 atoms, 4×4×4 k-mesh, 1 k-point for the optics, 19 empty bands): 34 s on 4 vCPUs (AMD EPYC).", "Together these used 10 vCPU-minutes."]}}